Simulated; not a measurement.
{"formula": "IrPd3Pt4", "space_group": "I4/mmm", "property": "Bader charges", "method": {"name": "r²SCAN, with Bader's analysis of the density", "program": "our DFT code", "known_error": "In our tests on over 100 crystals, our DFT code's and VASP's mean charges of an element differed by 0.01 e in the median, and by about 0.3 e at most, in perchlorates, where our DFT code's match a calculation with all the electrons."}, "notes": ["Sites are numbered by element in the order of the structure's list, and are given only where an element's atoms differ by 0.05 e or more.", "A Bader charge is not an oxidation state: in a salt it's usually smaller, and in an alloy it also counts how the atoms share the space.", "Our own script averages the atoms' charges, and gives any maximum of the density on a bond between two like atoms of a non-metal or metalloid to those atoms.", "Electrons between the atoms, as in an electride, count as an atom's unless the density has a maximum there.", "The values leave out spin–orbit coupling."], "values": {"mean_charges_e": {"Ir": 0.13, "Pd": 0.13, "Pt": -0.13}, "charges_of_unlike_sites_e": {"Pd1": 0.17, "Pd2": 0.1}, "mean_basin_volumes_Å3": {"Ir": 15.1, "Pd": 13.7, "Pt": 15.8}}, "structure": {"cell": {"a": 3.897, "c": 15.765}, "sites": [["Ir", "2a", 0, 0, 0], ["Pd", "2b", 0, 0, 0.5], ["Pd", "4e", 0, 0, 0.2483], ["Pt", "8g", 0, 0.5, 0.1228]], "relaxed_in": "r²SCAN", "starting_structure": "a calculated one from the Alexandria database"}, "ground_state": {"method": "r²SCAN", "program": "our DFT code", "energy_above_hull_meV_per_atom": 46, "magnetic_order": "none"}, "run_times": {"this_property": ["Our DFT code, r²SCAN single point with Bader charges (8 atoms, 800 k-points): 24 s on 4 vCPUs (AMD EPYC)."]}}